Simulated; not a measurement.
{"formula": "Bi3ScO6", "space_group": "R-3", "property": "Seebeck coefficient against doping and temperature", "of": {"carriers": "electrons"}, "method": {"name": "Boltzmann equation at a constant relaxation time, on r²SCAN's bands with spin–orbit coupling", "program": "The DFT code and BoltzTraP2 26.3.1", "known_error": "In our only tests with gaps over 1 eV in r²SCAN, on three oxides and TiCoSb, whose gaps reach 2.2 eV, it fell short of all 14 measured coefficients, typically by a third."}, "notes": ["BoltzTraP2 interpolated the bands from 91 k-points that symmetry leaves distinct, and misses further points near the edges by about 1 meV.", "Each mass is that of one parabolic band with as many electrons and the same conductivity or Seebeck coefficient.", "The values without an axis are for grains of all orientations side by side.", "While one sign of carrier conducts, the coefficient depends on how the relaxation time changes with energy, and not on its length. The second set of values has scattering in proportion to the density of states, which in doped crystals missed measurements by more, nearly always falling short, and sometimes had the wrong sign.", "The highest power factor is sought among the dopings of 10¹⁷ to 10²¹ per cm³ that give the coefficient the carriers' own sign, and leave the Fermi level within 0.5 eV of the gap.", "Doping only moves the Fermi level in the static crystal's bands, which is crude at 10²¹ per cm³. Phonon drag and polarons are left out, and whether the crystal can be so doped or so heated isn't calculated.", "The remaining notes are on the crystal's structure and ground state.", "With spin–orbit coupling a gap in r²SCAN is usually too narrow, so it needn't be nearer the real one than the gap without."], "structure": {"cell": {"a": 10.219, "c": 10.647}, "sites": [["Bi", "18f", 0.0488, 0.2577, 0.2023], ["Sc", "3a", 0, 0, 0], ["Sc", "3b", 0, 0, 0.5], ["O", "18f", 0.0213, 0.1723, 0.8767], ["O", "18f", 0.0533, 0.1965, 0.3928]], "relaxed_in": "r²SCAN", "starting_structure": "a calculated one from the Alexandria database"}, "values": {"net_doping_per_cm3": [1e+18, 1e+19, 1e+20, 1e+21], "seebeck_coefficient_microvolt_per_K": {"300 K": [-594, -396, -205, -67], "600 K": [-683, -485, -289, -111], "900 K": [-728, -530, -333, -143]}, "seebeck_coefficient_with_scattering_by_density_of_states_microvolt_per_K": {"300 K": [-542, -344, -151, -17], "600 K": [-618, -420, -224, -58], "900 K": [-670, -472, -275, -94]}, "seebeck_coefficient_by_axis_microvolt_per_K": {"a": {"300 K": [-592, -394, -203, -66], "600 K": [-682, -484, -288, -112], "900 K": [-729, -530, -333, -145]}, "c": {"300 K": [-600, -402, -212, -69], "600 K": [-686, -488, -292, -108], "900 K": [-727, -529, -331, -138]}}, "conductivity_over_relaxation_time_1e18_per_ohm_m_s": {"300 K": [0.015, 0.15, 1.5, 12], "600 K": [0.013, 0.12, 1.2, 9.8], "900 K": [0.0099, 0.099, 0.97, 8.1]}, "conductivity_over_relaxation_time_by_axis_1e18_per_ohm_m_s": {"a": {"300 K": [0.017, 0.18, 1.8, 13], "600 K": [0.015, 0.14, 1.4, 11], "900 K": [0.011, 0.11, 1.1, 9.4]}, "c": {"300 K": [0.0096, 0.097, 0.99, 8.5], "600 K": [0.0085, 0.085, 0.84, 6.9], "900 K": [0.0068, 0.068, 0.66, 5.5]}}, "fermi_level_above_the_conduction_band_bottom_eV": {"300 K": [-0.11, -0.05, 0.02, 0.14], "600 K": [-0.29, -0.17, -0.04, 0.12], "900 K": [-0.49, -0.31, -0.13, 0.08]}, "conductivity_mass_in_electron_masses": {"300 K": [1.9, 1.9, 1.9, 2.4], "600 K": [2.3, 2.3, 2.3, 2.9], "900 K": [2.8, 2.8, 2.9, 3.5]}, "seebeck_mass_in_electron_masses": {"300 K": [2.2, 2.2, 2.2, 2.3], "600 K": [2.2, 2.2, 2.2, 2.0], "900 K": [2.1, 2.1, 2.0, 1.9]}, "highest_power_factor_over_relaxation_time_1e10_W_per_m_K2_s": {"300 K": 7.2, "600 K": 14, "900 K": 18}, "doping_at_that_power_factor_per_cm3": {"300 K": 3e+20, "600 K": 4e+20, "900 K": 6e+20}, "seebeck_coefficient_at_that_power_factor_microvolt_per_K": {"300 K": -121, "600 K": -170, "900 K": -183}, "gap_of_these_bands_eV": 2.56}, "ground_state": {"method": "r²SCAN", "program": "dft", "energy_above_hull_meV_per_atom": 59, "magnetic_order": "none"}, "notes_on_the_results": {"notes": ["The bands have a gap of 2.56 eV, against a gap of 2.80 eV without spin–orbit coupling.", "Within 0.3 eV of their bottom, the conduction bands have minima at the zone-boundary point k = (0, 1, 0.5) (one valley). Here k is in the reciprocal axes of the conventional cell. Valleys with a barrier of under 15 meV between them count as one.", "The remaining notes are on the crystal's structure and ground state.", "Without spin–orbit coupling, a wide gap in r²SCAN of an oxide of Bi is typically within about 10% of the measured edge of absorption."]}, "run_times": {"this_property": ["r²SCAN+SOC single point with band energies, 2 runs (20 atoms, 54 k-points): 27 s (bands at 26 k-points) and 62 s (bands at 97 k-points) on 16 vCPUs (AMD EPYC).", "BoltzTraP2, band interpolation and Boltzmann transport (20 atoms, 11 bands, 91 irreducible k-points): 4 s on 4 vCPUs (AMD EPYC).", "BoltzTraP2, band interpolation and search for valleys (20 atoms, 11 bands, 91 irreducible k-points): 2 s on 4 vCPUs (AMD EPYC).", "Together these used 24 vCPU-minutes."]}}